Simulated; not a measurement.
{"property": "formation energy and charge levels of a defect in a 2D semiconductor or insulator", "host": "monolayer PdSe₂ (pentagonal)", "formula": "PdSe2", "defect": "Co on a site of Pd beside a vacancy on a site of Se", "symbol": "Co_Pd–v_Se", "series": ["Atoms on a site of Pd, beside a vacancy on a site of Se, in monolayer PdSe₂, with what is put in changing", "Monolayers with Co on the site of a cation beside a vacancy on the site of an anion, with the host changing"], "method": "Plane-wave PAW DFT in our DFT code, on a free-standing monolayer that repeats only in its plane, with no symmetry and no vibrations. r²SCAN+rVV10 made 97 rough relaxations in a cell of 48 sites at one k-point, from different sites, remade bonds, random moves and net spins, and from the lowest neutral shapes among 120 relaxations in a learned potential. The search had no starts from the learned potential PET-MAD. In 3,051 other cases its starts gave a neutral form over 0.1 eV (4% of a typical gap) below the other first starts' in 1.0%, and such a form of another defect in 2.4%. That test covered only neutral states. r²SCAN+rVV10 relaxed the lowest few at each charge in the main cell of 72 sites at Γ, and HSE06, which has no dispersion here, relaxed the lowest few of those, and each charge's shape at the next. r²SCAN+rVV10 also tried HSE06's lowest. rev-vdW-DF2 relaxed only r²SCAN+rVV10's lowest, or failing that HSE06's. Each of these three functionals has its own lattice, which is held. Forces were brought under 0.025 eV/Å. The charges from −2 to +2 were tried. The screened hybrid is a single point on HSE06's structure. It is r²SCAN with a share of exact exchange that follows the sheet's calculated screening, from 7% at short range to 100% at long range. Spin–orbit coupling is only in the values that name it, which are single points with any moment along the normal. Each listed charge's lowest state in the main cell was tested by our DFT code's search for lower electronic states. A charged cell is corrected to a lone defect by our own form of the dielectric-slab correction (after Komsa and others, Phys. Rev. X 4, 031044), with r²SCAN+rVV10's static polarisabilities and the far atoms' potentials.", "lab_check_and_known_error": "This kind missed its lab check for levels, sites and ionisation energies, and passed it for the type of doping. The levels were measured by tunnelling in Mo and W dichalcogenides on substrates, while these sheets are free, and are themselves uncertain by 0.1 to 0.35 eV. With spin–orbit shifts added, HSE06's one-electron levels missed 21 measured depths by 0.30 eV on average (14% of the gap, against a mark of 10%), mostly by being shallower, and ordered 87% of clearly different pairs rightly. Its charge transition levels missed 12 by 0.29 eV (15%), the screened hybrid's by 0.27 (14%), and both ordered only 55% rightly. HSE06 had the measured type of doping in 24 of 26 cases, and the site, shape or spin in 10 of 14, some of them measured on thicker crystals, and two hosts' ionisation energies missed by 3% on average. Before doubtful measurements were set aside those were 25 of 29, 10 of 15 and, for three hosts, 6%. No formation energy was checked against a measurement. In r²SCAN+rVV10, and mostly in Mo and W dichalcogenides, a cell about twice as large moved formation energies and levels by 0.02 eV on average (under 1% of the mean energy or gap), though a shallow carrier's can move by 0.2. In that functional VASP repeated 49 formation energies to 0.02 eV on average (0.7% of their mean size), and 99 levels to under 0.01 eV (0.3% of the gap). In 59 cases from across this kind, a search with three times the starts found an HSE06 state that was over 0.1 eV lower (4% of a typical gap) at 10 of 195 charges, by up to 0.85 eV, though at none in a Mo or W dichalcogenide.", "definitions": "A defect counts as named while its guests stay near their sites and no other atom leaves its own by most of a bond. Other defects of the same atoms, such as swaps, weren't searched in full. Charge transition levels are thermodynamic, between the lowest shapes and spins found at each charge, and include the weakly screened energy of charging a sheet in vacuum. Of the band gaps, only the screened hybrid's and G₀W₀'s have that energy too, so a level just beyond another method's edge (a negative depth) can be inside a free sheet's gap. The screened hybrid's depths can be a few tenths of an eV too large, as its gap is mostly wider than G₀W₀'s and lacks spin–orbit coupling. A substrate or a dielectric would narrow the gap, and make donors and acceptors shallower. A carrier spreads over the cell if its mean weight on the outer half of the atoms is over 60% of that on all. A charge that is only such a carrier isn't counted, and a method that doesn't hold a charge has no value for its levels. A defect that is positive at mid-gap acts as a donor, and one that is negative as an acceptor, while a neutral one may still be a deep trap. There two charges are given where a level lies within 0.1 eV, and a neutral defect's spread carrier counts as given up. The screening length is 2π times the in-plane polarisability. One-electron levels are Kohn–Sham eigenvalues above that method's valence band, aligned by the far atoms with no charge correction. They're among the ten bands on either side of the last filled one, less those that spread over the cell. Without spin or spin–orbit coupling each holds two electrons. HSE06's solid reservoirs have r²SCAN+rVV10's cells, which are scaled to its own minimum unless they hold layers, chains or molecules. In a limit that is rich in one of the host's elements, the monolayer sets the other's, and no further compound is considered. A method in which the monolayer is unstable against its elements has no such limits. Heights count from the bent sheet, and nearest atoms are in Å from the defect's middle, with z along the normal. Moments are Hirshfeld's. A small v is a vacancy.", "notes": ["HSE06 suits metals poorly, so its formation energies that rest on metallic Pd are less sure, though the levels don't rest on that. In HSE06, r²SCAN+rVV10 and rev-vdW-DF2 that metal has a cohesion of about 3.0, 4.4 and 4.0 eV an atom.", "The functionals differ over magnetic metals, and HSE06 suits them least, so formation energies from metallic Co are less sure, though the levels don't rest on that. In HSE06, r²SCAN+rVV10 and rev-vdW-DF2 that metal has 2.0, 1.7 and 1.6 μB, and a cohesion of 3.2, 4.9 and 5.2 eV an atom.", "Co_Pd–v_Se(+1) is counted, in r²SCAN+rVV10 and the runs that start from it, with a net spin of 2 μB (but nearer 4 with spin–orbit coupling, where it's free).", "Co_Pd–v_Se(+1) has another spin within 0.05 eV in HSE06, so its spin is undecided.", "Co_Pd–v_Se(+1) ended with other moments in r²SCAN+rVV10 with spin–orbit coupling than it started with.", "Co_Pd–v_Se(0) is counted, in r²SCAN+rVV10 and the runs that start from it, with a net spin of 1 μB and another shape. There: One Se lies 1.05 Å inwards and 0.58 Å sideways from a site of Se, with 1 Co at 2.44 Å and 3 Pd at 2.62, 2.95 and 3.04 Å. One Co lies 0.12 Å along the normal and 0.10 Å sideways from a site of Pd, with 4 Se at 2.28, 2.34 (×2) and 2.44 Å. A site of Se is empty, and around it Pd–Pd is 3.89 Å, against 4.06 Å in the perfect sheet.", "At the charge +2, HSE06 didn't hold a further hole at the defect.", "In HSE06 the level to the charge -2 lies well inside the conduction band, and isn't listed."], "host_values": {"lattice_constants_Å": {"HSE06": [5.681, 5.846], "r²SCAN+rVV10": [5.642, 5.846], "rev-vdW-DF2": [5.678, 5.882]}, "bonds_in_HSE06_Å": {"Se–Se": [2.37], "Pd–Se": [2.43, 2.44]}, "band_gap_eV": {"HSE06": 2.21, "screened hybrid": 2.8, "r²SCAN+rVV10": 1.61, "rev-vdW-DF2": 1.39, "r²SCAN+rVV10 with spin–orbit coupling": 1.6, "G₀W₀ from r²SCAN, on HSE06's structure": 2.54}, "valence_band_from_the_vacuum_eV": {"HSE06": -5.97, "screened hybrid": -6.3, "r²SCAN+rVV10": -5.61, "rev-vdW-DF2": -5.6, "r²SCAN+rVV10 with spin–orbit coupling": -5.61}, "static_screening_length_in_r²SCAN+rVV10_Å": 28.5, "formation_energy_eV_per_formula_unit": {"HSE06": -1.3, "r²SCAN+rVV10": -0.51, "rev-vdW-DF2": -0.38}}, "formation_energy_when_neutral_eV": {"caution": "Some of these results are doubtful; see the notes after them.", "from hcp Co, fcc Pd and solid Se (P3_121)": {"HSE06": 2.46, "r²SCAN+rVV10": 2.71, "rev-vdW-DF2": 2.74}, "on the two limits": "They are lower bounds, since a guest's own compounds with the host's elements may form first, which can raise them by several eV.", "Se-rich, with Co from hcp Co": {"HSE06": 1.16, "r²SCAN+rVV10": 2.2, "rev-vdW-DF2": 2.36}, "Pd-rich, with Co from hcp Co": {"HSE06": 1.81, "r²SCAN+rVV10": 2.46, "rev-vdW-DF2": 2.55}, "notes_on_the_results": {"caution": ["At the charge 0, r²SCAN+rVV10 has another shape or spin than HSE06, and rev-vdW-DF2 starts from that."]}}, "energy_to_part_it_into_its_two_neutral_defects_eV": {"HSE06": 0.37, "r²SCAN+rVV10": 0.0, "rev-vdW-DF2": 0.06}, "charge_with_the_Fermi_level_at_mid_gap": {"HSE06": "0", "screened hybrid": "0", "r²SCAN+rVV10": "0", "rev-vdW-DF2": "0"}, "charges_stable_within_the_gap": {"HSE06": [0, -1], "screened hybrid": [1, 0, -1]}, "charge_transition_levels": [{"transition": "(+1/0)", "caution": "Some of these results are doubtful; see the notes after them.", "from_the_vacuum_eV": {"HSE06": -5.98, "screened hybrid": -5.97, "r²SCAN+rVV10": -5.92, "rev-vdW-DF2": -6.26, "r²SCAN+rVV10 with spin–orbit coupling": -5.91}, "above_the_valence_band_eV": {"HSE06": -0.01, "screened hybrid": 0.33, "r²SCAN+rVV10": -0.31, "rev-vdW-DF2": -0.66, "r²SCAN+rVV10 with spin–orbit coupling": -0.31}, "below_the_conduction_band_eV": {"HSE06": 2.22, "screened hybrid": 2.47, "r²SCAN+rVV10": 1.92, "rev-vdW-DF2": 2.05, "r²SCAN+rVV10 with spin–orbit coupling": 1.91}, "notes_on_the_results": {"caution": ["At the charge +1, r²SCAN+rVV10 has another shape or spin than HSE06, and rev-vdW-DF2 starts from that. At the charge 0, r²SCAN+rVV10 has another shape or spin than HSE06, and rev-vdW-DF2 starts from that. At the charge +1 the same atoms were 0.3 eV lower as another defect, in r²SCAN+rVV10's rough search, which isn't counted."]}}, {"transition": "(0/-1)", "caution": "Some of these results are doubtful; see the notes after them.", "from_the_vacuum_eV": {"HSE06": -4.24, "screened hybrid": -4.46, "r²SCAN+rVV10": -4.43, "rev-vdW-DF2": -4.32, "r²SCAN+rVV10 with spin–orbit coupling": -4.43}, "above_the_valence_band_eV": {"HSE06": 1.74, "screened hybrid": 1.83, "r²SCAN+rVV10": 1.18, "rev-vdW-DF2": 1.28, "r²SCAN+rVV10 with spin–orbit coupling": 1.18}, "below_the_conduction_band_eV": {"HSE06": 0.47, "screened hybrid": 0.97, "r²SCAN+rVV10": 0.43, "rev-vdW-DF2": 0.12, "r²SCAN+rVV10 with spin–orbit coupling": 0.43}, "notes_on_the_results": {"caution": ["At the charge 0, r²SCAN+rVV10 has another shape or spin than HSE06, and rev-vdW-DF2 starts from that."]}}], "agreement_of_the_methods": "HSE06, r²SCAN+rVV10 and rev-vdW-DF2 agree on the sign of the formation energy from the elements, and span 0.28 eV, or 10% of the largest. HSE06, screened hybrid, r²SCAN+rVV10 and rev-vdW-DF2 agree on its charge at mid-gap. From the vacuum, the 4 functionals' (+1/0) levels span 0.34 eV, or 15% of HSE06's gap. From the vacuum, the 4 functionals' (0/-1) levels span 0.22 eV, or 10% of HSE06's gap.", "states": [{"charge": 1, "method": "HSE06", "net_spin_μB": 4, "structure": "One Co lies 0.36 Å along the normal and 0.32 Å sideways from a site of Pd, with 3 Se at 2.40 (×2) and 2.42 Å. A site of Se is empty, and around it Pd–Se is 2.87 Å, against 3.60 Å in the perfect sheet. The two sites are 2.43 Å apart. Of the host's atoms, these have drawn together: Pd–Se from 3.60 to 2.87 Å. The sheet bends by 0.4 Å across the cell.", "largest_moments_μB": ["Co 2.64", "Se 0.70", "Pd 0.12", "Se 0.11", "Pd 0.11", "Se 0.07"], "Bader_charges_e": ["Co +0.87"], "one_electron_levels_in_the_gap_eV": {"HSE06": ["1.51: up, empty, 54% on Se, 46% on Pd", "0.60: down, empty, 72% on Se, 28% on Pd", "1.47: down, empty, 50% on Se, 41% on Pd, 9% on Co", "1.82: down, empty, 50% on Co, 33% on Se, 17% on Pd", "1.93: down, empty, 44% on Se, 30% on Co, 26% on Pd"], "r²SCAN+rVV10 with spin–orbit coupling": ["0.12: empty", "0.80: empty", "0.98: empty", "1.04: empty", "1.23: empty", "1.35: empty"]}, "charge_correction_eV": 0.66, "nearest_atoms": ["Co 0.30 -1.28 -0.45", "Se 0.52 2.54 0.06", "Pd -2.31 2.11 0.08", "Se -1.75 -1.61 0.75", "Se 2.39 -0.22 -0.92", "Se 0.93 -3.47 -1.27", "Se -2.98 -0.16 -0.68", "Pd 2.94 1.94 0.05", "Se 3.68 -1.72 0.40", "Se -0.19 -4.58 0.50", "Se -2.00 4.32 1.02", "Pd 0.22 4.92 0.29"], "next_states_found": [{"higher_by_eV": {"HSE06": 0.0}, "net_spin_μB": 2, "structure": "One Co lies 0.35 Å along the normal and 0.33 Å sideways from a site of Pd, with 3 Se at 2.40 (×2) and 2.42 Å. A site of Se is empty, and around it Pd–Se is 2.86 Å, against 3.60 Å in the perfect sheet. The two sites are 2.43 Å apart. Of the host's atoms, these have drawn together: Pd–Se from 3.60 to 2.86 Å. The sheet bends by 0.4 Å across the cell. Its moments are opposed (a broken-symmetry state), so this isn't a true gap between multiplets."}, {"higher_by_eV": {"HSE06": 0.42}, "net_spin_μB": 0, "structure": "One Co lies 0.13 Å along the normal and 0.13 Å sideways from a site of Pd, with 3 Se at 2.32 and 2.35 (×2) Å. A site of Se is empty, and around it Pd–Se is 2.88 Å, against 3.60 Å in the perfect sheet. The two sites are 2.44 Å apart. Of the host's atoms, these have drawn together: Pd–Se from 3.60 to 2.88 Å. The sheet bends by 0.2 Å across the cell. Its moments are opposed (a broken-symmetry state), so this isn't a true gap between multiplets."}]}, {"charge": 0, "method": "HSE06", "net_spin_μB": 3, "structure": "One Co lies 0.23 Å along the normal and 0.25 Å sideways from a site of Pd, with 3 Se at 2.37, 2.40 and 2.45 Å. A site of Se is empty, and around it Pd–Se is 2.75 Å, against 3.60 Å in the perfect sheet. The two sites are 2.43 Å apart. Of the host's atoms, these have drawn together: Pd–Se from 3.60 to 2.75 Å. The sheet bends by 0.3 Å across the cell.", "largest_moments_μB": ["Co 2.64", "Se 0.11", "Se 0.06"], "Bader_charges_e": ["Co +0.88"], "one_electron_levels_in_the_gap_eV": {"HSE06": ["0.17: up, filled, 72% on Se, 27% on Pd", "1.89: up, empty, 54% on Se, 45% on Pd", "0.19: down, filled, 72% on Se, 27% on Pd", "1.81: down, empty, 48% on Se, 36% on Pd, 17% on Co", "1.88: down, empty, 45% on Co, 36% on Se, 20% on Pd", "2.08: down, empty, 49% on Se, 35% on Pd, 15% on Co"], "r²SCAN+rVV10 with spin–orbit coupling": ["0.11 (×2): filled", "0.19: filled", "1.11: empty", "1.23 (×2): empty", "1.26: empty"]}, "nearest_atoms": ["Co 0.29 -1.24 -0.28", "Se 0.46 2.49 -0.36", "Pd -2.23 2.06 0.02", "Se 2.37 -0.23 -0.81", "Se -1.79 -1.67 0.84", "Se 0.93 -3.44 -1.13", "Pd 2.91 1.91 0.13", "Se -2.94 -0.24 -0.66", "Se -1.86 4.22 0.94", "Se 3.68 -1.74 0.50", "Se -0.19 -4.63 0.58", "Pd 0.27 4.90 0.13"], "next_states_found": [{"higher_by_eV": {"HSE06": 0.02}, "net_spin_μB": 3, "structure": "One Co lies 0.33 Å along the normal and 0.38 Å sideways from a site of Pd, with 4 Se at 2.44, 2.46 and 2.66 (×2) Å. A site of Se is empty, and around it Pd–Se is 3.16 Å, against 3.74 Å in the perfect sheet. The two sites are 2.44 Å apart. The sheet bends by 0.3 Å across the cell."}, {"higher_by_eV": {"HSE06": 0.36}, "net_spin_μB": 1, "structure": "One Co lies 0.07 Å along the normal and 0.05 Å sideways from a site of Pd, with 3 Se at 2.33 (×2) and 2.36 Å. A site of Se is empty, and around it Pd–Se is 2.77 Å, against 3.60 Å in the perfect sheet. The two sites are 2.44 Å apart. Of the host's atoms, these have drawn together: Pd–Se from 3.60 to 2.77 Å."}]}, {"charge": -1, "method": "HSE06", "net_spin_μB": 2, "structure": "One Co lies 0.14 Å along the normal and 0.20 Å sideways from a site of Pd, with 3 Se at 2.34, 2.37 and 2.39 Å. A site of Se is empty, and around it Pd–Se is 2.77 Å, against 3.60 Å in the perfect sheet. The two sites are 2.43 Å apart. Of the host's atoms, these have drawn together: Pd–Se from 3.60 to 2.77 Å. The sheet bends by 0.2 Å across the cell.", "largest_moments_μB": ["Co 1.97"], "Bader_charges_e": ["Co +0.55"], "one_electron_levels_in_the_gap_eV": {"HSE06": ["0.05: up, filled, 70% on Se, 27% on Pd", "0.13: up, filled, 71% on Se, 25% on Pd", "0.28: up, filled, 72% on Se, 28% on Pd", "0.67: up, filled, 62% on Se, 25% on Co, 14% on Pd", "1.98: up, empty, 53% on Se, 46% on Pd", "0.08: down, filled, 66% on Se, 24% on Pd, 10% on Co", "0.21 (×2): down, filled, 60% on Co, 30% on Se, 9% on Pd", "0.30: down, filled, 70% on Se, 27% on Pd", "0.59: down, filled, 59% on Co, 31% on Se, 11% on Pd", "1.97: down, empty, 53% on Se, 46% on Pd"], "r²SCAN+rVV10 with spin–orbit coupling": ["0.03: filled", "0.08: filled", "0.11: filled", "0.23: filled", "0.26 (×2): filled", "0.40: filled", "0.57: filled", "0.66: filled", "1.39 (×2): empty"]}, "charge_correction_eV": 0.67, "nearest_atoms": ["Co 0.32 -1.21 -0.18", "Se 0.44 2.47 -0.36", "Pd -2.27 2.01 -0.04", "Se -1.81 -1.69 0.75", "Se 2.33 -0.24 -0.86", "Se 0.93 -3.39 -0.98", "Se -1.87 4.16 0.91", "Pd 2.89 1.88 0.10", "Se -3.01 -0.28 -0.73", "Se 3.66 -1.72 0.49", "Se -0.25 -4.65 0.64", "Pd 0.25 4.87 0.11"], "next_states_found": [{"higher_by_eV": {"HSE06": 0.07}, "net_spin_μB": 2, "structure": "One Co lies 0.26 Å along the normal and 0.18 Å sideways from a site of Pd, with 3 Se at 2.35 (×2) and 2.42 Å. A site of Se is empty, and around it Pd–Se is 2.96 Å, against 3.74 Å in the perfect sheet. The two sites are 2.44 Å apart. Of the host's atoms, these have drawn together: Pd–Se from 3.74 to 2.96 Å. The sheet bends by 0.3 Å across the cell."}, {"higher_by_eV": {"HSE06": 0.09}, "net_spin_μB": 4, "structure": "One Co lies 0.27 Å along the normal and 0.48 Å sideways from a site of Pd, with 4 Se at 2.46, 2.48, 2.58 and 2.73 Å. A site of Se is empty, and around it Pd–Se is 3.52 Å, against 3.74 Å in the perfect sheet. The two sites are 2.44 Å apart. The sheet bends by 0.4 Å across the cell."}]}], "lowest_neutral_shapes_of_the_search": [{"method": "r²SCAN+rVV10, roughly, in the small cell", "above_the_lowest_eV": 0.0, "net_spin_μB": 1, "structure": "One Se lies 1.07 Å inwards and 0.49 Å sideways from a site of Se, with 1 Co at 2.41 Å and 2 Pd at 2.57 and 2.80 Å. One Co lies 0.14 Å along the normal and 0.09 Å sideways from a site of Pd, with 4 Se at 2.29, 2.33 (×2) and 2.41 Å. A site of Se is empty, and around it Pd–Pd is 3.95 Å, against 4.06 Å in the perfect sheet."}, {"method": "r²SCAN+rVV10, roughly, in the small cell", "above_the_lowest_eV": 0.07, "net_spin_μB": 1, "structure": "One Co lies 0.12 Å along the normal and 0.07 Å sideways from a site of Pd, with 3 Se at 2.29, 2.31 and 2.33 Å. A site of Se is empty, and around it Pd–Se is 2.73 Å, against 3.58 Å in the perfect sheet. The two sites are 2.43 Å apart. Of the host's atoms, these have drawn together: Pd–Se from 3.58 to 2.73 Å. The sheet bends by 0.1 Å across the cell."}, {"method": "r²SCAN+rVV10, roughly, in the small cell", "above_the_lowest_eV": 0.08, "net_spin_μB": 1, "structure": "One Se lies 1.07 Å inwards and 0.59 Å sideways from a site of Se, with 1 Co at 2.44 Å and 3 Pd at 2.61, 2.95 and 3.06 Å. One Co lies 0.13 Å along the normal and 0.10 Å sideways from a site of Pd, with 4 Se at 2.28, 2.35 (×2) and 2.44 Å. A site of Se is empty, and around it Pd–Pd is 3.89 Å, against 4.06 Å in the perfect sheet."}, {"method": "r²SCAN+rVV10, roughly, in the small cell", "above_the_lowest_eV": 0.15, "net_spin_μB": 3, "structure": "One Co lies 0.28 Å along the normal and 0.37 Å sideways from a site of Pd, with 4 Se at 2.39, 2.41, 2.59 and 2.63 Å. A site of Se is empty, and around it Pd–Se is 3.14 Å, against 3.75 Å in the perfect sheet. The two sites are 2.44 Å apart. The sheet bends by 0.2 Å across the cell."}], "run_times": ["r²SCAN+rVV10 single point in our DFT code (48 atoms): 26 s on 4 vCPUs (AMD EPYC).", "r²SCAN+rVV10 rough relaxations of the search, up to eight in turn, in our DFT code, 22 runs (47 atoms): 207 to 5,737 s each on 4 vCPUs (AMD EPYC 9755).", "relaxations with a learned potential, and not DFT (47 atoms): 7 s on one shared H100.", "r²SCAN+rVV10 single point in our DFT code, 6 runs (71 to 72 atoms): 35 to 366 s each on 16 vCPUs (AMD EPYC, AMD EPYC 9755).", "r²SCAN+rVV10 relaxation in our DFT code, 20 runs (71 atoms): 263 to 792 s each on 16 vCPUs (AMD EPYC 9755, Intel Xeon 6975P-C).", "HSE06 single point in our DFT code (72 atoms): 16 s on one H200.", "HSE06 relaxation in our DFT code, 23 runs (71 atoms): 22 to 51 s each on one H100.", "HSE06 search for a lower electronic state in our DFT code, 6 runs (71 atoms): 48 to 74 s each on one H100.", "r²SCAN+rVV10 search for a lower electronic state in our DFT code, 6 runs (71 atoms): 816 to 1,017 s each on 16 vCPUs (AMD EPYC 9755).", "screened hybrid single point in our DFT code (72 atoms): 30 s on one H200.", "screened hybrid single point with a search for a lower electronic state in our DFT code, 4 runs (71 atoms): 147 to 166 s each on one H100.", "rev-vdW-DF2 single point in our DFT code (72 atoms): 23 s on 16 vCPUs (AMD EPYC).", "rev-vdW-DF2 relaxation with a search for a lower electronic state in our DFT code, 4 runs (71 atoms): 358 to 572 s each on 16 vCPUs (AMD EPYC 9755).", "r²SCAN+rVV10 spin–orbit single point in our DFT code (72 atoms): 17 s on one H100.", "r²SCAN+rVV10 spin–orbit single point with a search for a lower electronic state in our DFT code, 4 runs (71 atoms): 46 to 64 s each on one H100."]}